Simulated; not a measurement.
{"formula": "PdB2O4", "space_group": "I-42d", "property": "Seebeck coefficient against doping and temperature", "of": {"carriers": "electrons"}, "method": {"name": "Boltzmann equation at a constant relaxation time, on r²SCAN's bands with spin–orbit coupling", "program": "The DFT code and BoltzTraP2 26.3.1", "known_error": "In our only tests with gaps over 1 eV in r²SCAN, on three oxides and TiCoSb, whose gaps reach 2.2 eV, it fell short of all 14 measured coefficients, typically by a third. Our checks add no k-points between the lines that a note describes, so a value can occasionally be off by several times what they show, above all where many bands cross near an edge, as in a supercell."}, "notes": ["Each mass is that of one parabolic band with as many electrons and the same conductivity or Seebeck coefficient. Those are of the electrons alone, and count the undoped crystal's own among them.", "The values without an axis are for grains of all orientations side by side.", "While one sign of carrier conducts, the coefficient depends on how the relaxation time changes with energy, and not on its length. The second set of values has scattering in proportion to the density of states, which in doped crystals missed measurements by more, nearly always falling short, and sometimes had the wrong sign.", "The highest power factor is sought among the dopings of 10¹⁷ to 10²¹ per cm³ that give the coefficient the carriers' own sign, and leave the Fermi level within 0.5 eV of the gap.", "Doping only moves the Fermi level in the static crystal's bands, which is crude at 10²¹ per cm³. Phonon drag and polarons are left out, and whether the crystal can be so doped or so heated isn't calculated.", "The remaining notes are on the crystal's structure and ground state.", "In our tests on compounds of Rh, Ir, Pd, Pt or Au with oxygen or a halogen, the gap in r²SCAN was typically 30 to 50% narrower than HSE06's, which may itself be too wide."], "caution": "Some of these results are doubtful; see the notes after them.", "structure": {"cell": {"a": 11.685, "c": 5.709}, "sites": [["Pd", "4a", 0, 0, 0], ["Pd", "8d", 0.4196, 0.25, 0.125], ["B", "8d", 0.9992, 0.25, 0.125], ["B", "16e", 0.1483, 0.6846, 0.4465], ["O", "8d", 0.2487, 0.25, 0.125], ["O", "8d", 0.5893, 0.25, 0.125], ["O", "16e", 0.0698, 0.6625, 0.248], ["O", "16e", 0.0736, 0.1872, 0.2913]], "relaxed_in": "r²SCAN", "starting_structure": "a measured one from the Crystallography Open Database"}, "values": {"net_doping_per_cm3": [1e+18, 1e+19, 1e+20, 1e+21], "seebeck_coefficient_microvolt_per_K": {"300 K": [-544, -347, -165, -49], "600 K": [-638, -441, -248, -83], "900 K": [-650, -488, -292, -107]}, "seebeck_coefficient_with_scattering_by_density_of_states_microvolt_per_K": {"300 K": [-489, -293, -114, -2], "600 K": [-575, -378, -185, -26], "900 K": [-612, -428, -233, -56]}, "seebeck_coefficient_by_axis_microvolt_per_K": {"a": {"300 K": [-545, -348, -166, -50], "600 K": [-640, -442, -250, -85], "900 K": [-661, -490, -294, -109]}, "c": {"300 K": [-536, -339, -155, -32], "600 K": [-621, -423, -229, -59], "900 K": [-529, -465, -270, -84]}}, "conductivity_over_relaxation_time_1e18_per_ohm_m_s": {"300 K": [0.021, 0.21, 2.0, 15], "600 K": [0.018, 0.18, 1.7, 13], "900 K": [0.016, 0.14, 1.4, 10]}, "conductivity_over_relaxation_time_by_axis_1e18_per_ohm_m_s": {"a": {"300 K": [0.029, 0.29, 2.8, 21], "600 K": [0.024, 0.24, 2.4, 18], "900 K": [0.022, 0.2, 1.9, 15]}, "c": {"300 K": [0.0063, 0.062, 0.58, 3.2], "600 K": [0.0047, 0.047, 0.44, 2.7], "900 K": [0.0041, 0.034, 0.32, 2.1]}}, "undoped_seebeck_coefficient_microvolt_per_K": {"600 K": -738, "900 K": -547}, "undoped_seebeck_coefficient_with_scattering_by_density_of_states_microvolt_per_K": {"600 K": -986, "900 K": -665}, "undoped_seebeck_coefficient_by_axis_microvolt_per_K": {"a": {"600 K": -853, "900 K": -620}, "c": {"600 K": -19, "900 K": -28}}, "undoped_conductivity_over_relaxation_time_1e18_per_ohm_m_s": {"600 K": 7.9e-05, "900 K": 0.006}, "undoped_conductivity_over_relaxation_time_by_axis_1e18_per_ohm_m_s": {"a": {"600 K": 0.0001, "900 K": 0.0078}, "c": {"600 K": 3.3e-05, "900 K": 0.0022}}, "undoped_carriers_of_each_sign_per_cm3": {"600 K": 3700000000000000.0, "900 K": 3.6e+17}, "fermi_level_above_the_conduction_band_bottom_eV": {"300 K": [-0.1, -0.04, 0.04, 0.19], "600 K": [-0.26, -0.14, -0.01, 0.17], "900 K": [-0.44, -0.27, -0.08, 0.14]}, "conductivity_mass_in_electron_masses": {"300 K": [1.3, 1.3, 1.4, 1.9], "600 K": [1.6, 1.6, 1.6, 2.2], "900 K": [2.0, 2.0, 2.1, 2.7]}, "seebeck_mass_in_electron_masses": {"300 K": [1.5, 1.5, 1.5, 1.6], "600 K": [1.5, 1.5, 1.5, 1.4], "900 K": [1.5, 1.5, 1.5, 1.3]}, "highest_power_factor_over_relaxation_time_1e10_W_per_m_K2_s": {"300 K": 5.7, "600 K": 13, "900 K": 16}, "doping_at_that_power_factor_per_cm3": {"300 K": 1e+20, "600 K": 3e+20, "900 K": 4e+20}, "seebeck_coefficient_at_that_power_factor_microvolt_per_K": {"300 K": -139, "600 K": -163, "900 K": -182}, "gap_of_these_bands_eV": 1.2}, "ground_state": {"method": "r²SCAN", "program": "dft", "energy_above_hull_meV_per_atom": 0, "magnetic_order": "none"}, "notes_on_the_results": {"notes": ["The undoped crystal's own electrons and holes change the coefficient by 10 μV/K or more up to 10¹⁸ per cm³ at 900 K, and the second set's often at heavier doping and lower temperature too. Those values hang on the gap, and on giving electrons and holes the same relaxation time. r²SCAN usually makes a gap too narrow. HSE06 gives these bands a gap of 2.92 eV.", "The bands have a gap of 1.20 eV, against a gap of 1.22 eV without spin–orbit coupling.", "Within 0.3 eV of their bottom, the conduction bands have minima at Γ (one valley).", "The sums count the calculated bands' states within 1.2 eV of the band edges, with BoltzTraP2's limit on the Fermi function's argument (fd._FD_XMAX) set to 60. For the second set, our script finds the mean squared velocity at each energy in bins of 0.005 meV, on up to eight randomly shifted k-meshes.", "BoltzTraP2 interpolated the bands from 232 k-points that symmetry leaves distinct, and misses further points near the edges by about 1 meV. The crystal's lattice planes lie up to 8.3 Å apart, so each k-point near a band edge was put on a line of 16 across the zone, at right angles to those planes. As a check, the sums were repeated with lines of half as many, with other random shifts. That changes the given tables of Seebeck coefficients and conductivities by 5% or less, with a coefficient's size taken as at least 86 μV/K and at most 500.", "The undoped values hang on the gap, and the coefficient above all on the assumption that electrons and holes have the same relaxation time. At 600 K they hold only for a perfect crystal, since a real one's defects can outnumber so few carriers. At 300 K so few carriers cross the gap that they aren't given."]}, "run_times": {"this_property": ["r²SCAN+SOC single point with band energies, 2 runs (42 atoms, 24 k-points): 57 s (bands at 26 k-points) and 99 s (bands at 55 k-points) on 16 vCPUs (AMD EPYC).", "r²SCAN+SOC single point with band energies, 2 runs (42 atoms, 24 k-points): 3.6 min (bands at 95 k-points) and 4.2 min (bands at 94 k-points) on 16 vCPUs (Intel Xeon).", "BoltzTraP2, band interpolation and Boltzmann transport, 2 runs (42 atoms, 54 bands): 34 s (104 irreducible k-points) and 44 s (232 irreducible k-points) on 4 vCPUs (AMD EPYC).", "BoltzTraP2, band interpolation and search for valleys (42 atoms, 54 bands, 49 irreducible k-points): 2 s on 4 vCPUs (AMD EPYC).", "Together these used 2.9 vCPU-hours."]}}